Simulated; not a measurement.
{"formula": "Bi2Ga4O9", "space_group": "Pbam", "property": "the elastic constants, and the bulk, shear and Young's moduli, in a hybrid", "method": {"name": "small strains in a hybrid, starting from the crystal as relaxed in r²SCAN0", "program": "dft", "run_in": "r²SCAN0", "as_run": ["The DFT code strained the relaxed crystal in r²SCAN0. Its stresses are corrected for a coarse k-mesh by runs of r²SCAN."], "in_general": "The crystal is strained slightly along each independent direction, in the hybrid that relaxed it and its own magnetic order. Each cell's atoms are relaxed on a coarse k-mesh, and r²SCAN's change of stress on a fine one corrects for that, except in a magnetic or correlated insulator, or where a strain nearly closes r²SCAN's gap. The moduli are Hill's means at 0 K. The DFT code relaxes the crystal and each strained cell's atoms, and gives the stresses. Our own scripts combine them and fit the constants."}, "notes": ["The DFT code strained the relaxed crystal in r²SCAN0. Its stresses are corrected for a coarse k-mesh by runs of r²SCAN."], "structure": {"cell": {"a": 7.935, "b": 8.241, "c": 5.861}, "sites": [["Bi", "4g", 0.1762, 0.3301, 0], ["Ga", "4e", 0, 0, 0.2583], ["Ga", "4h", 0.1496, 0.6631, 0.5], ["O", "2d", 0, 0.5, 0.5], ["O", "4g", 0.1459, 0.0702, 0], ["O", "4h", 0.132, 0.0927, 0.5], ["O", "8i", 0.1319, 0.7939, 0.2437]], "relaxed_in": "r²SCAN0", "starting_structure": "a measured one from the Crystallography Open Database"}, "values": {"bulk_modulus_in_GPa": 113, "shear_modulus_in_GPa": 63, "Young's_modulus_in_GPa": 160}, "notes_on_the_results": {"notes": ["Elastic constants in GPa (atoms relaxed under strains of about 1%, x along a and y in the plane of a and b): C₁₁ = 160, C₁₂ = 83.8, C₁₃ = 65.9, C₂₂ = 177, C₂₃ = 76.3, C₃₃ = 241, C₄₄ = 74.8, C₅₅ = 50.3, C₆₆ = 84.5.", "A polycrystal, by Hill's mean: bulk modulus 113 GPa, shear modulus 63.1 GPa, Young's modulus 160 GPa, Poisson's ratio 0.27.", "Held at the hybrid's lattice and not its own, and with its atoms relaxed, r²SCAN gives a bulk modulus of 114 GPa and a shear modulus of 58.6 GPa."]}, "run_times": {"this_calculation": ["r²SCAN relaxation in a fixed cell for the elastic constants, 7 runs (30 atoms, 48 k-points): from 26 s to 2.1 min (both of those: 5 steps) on 16 vCPUs, summing to 5.7 min.", "r²SCAN0 relaxation in a fixed cell for the elastic constants, 6 runs (30 atoms, 12 k-points): from 36 s (3 steps) to 61 s (4 steps) on 16 vCPUs, summing to 4.6 min.", "r²SCAN single point for the elastic constants, 6 runs (30 atoms, 12 k-points): 10 s each on 4 vCPUs (AMD EPYC), summing to 60 s.", "r²SCAN single point for the elastic constants, 6 runs (30 atoms, 48 k-points): 5 to 12 s each on 16 vCPUs (AMD EPYC), summing to 48 s.", "Together these used 3.0 vCPU-hours."]}}